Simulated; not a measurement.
{"material": "monolayer MoSSe (S side down) on Cu(100)", "family": "contacts to monolayer semiconductors", "design": {"channel": "S-down-MoSSe", "contact": "Cu", "face": "(100)"}, "system": "monolayer MoSSe (S side down) on Cu(100)", "channel": "MoSSe (S side down)", "contact": "Cu", "contact_structure": "fcc", "contact_face": "(100)", "method": "One unstrained sheet on a slab of the contact, relaxed in r²SCAN+rVV10 by our DFT code, with 0.1 eV of Gaussian smearing, from a structure that the learned potential PET-MAD had chosen and relaxed. The free sheet's HSE06 band edges, with spin–orbit shifts from r²SCAN in VASP, are placed by the electrostatic potential at the sheet's innermost atoms. The values are the cells' weighted mean.", "check_against_measurements": {"summary": "Against published spectra of 18 monolayers on clean conductors (such as those of Bruix et al.), hole barriers were 0.20 eV off (root mean square, and 0.64 at worst), and the change from one channel to another 0.13 eV off, while three monolayer transistors' electron barriers (Xing et al. and Liu et al.) were 0.16 to 0.63 eV under the calculated ones. The change from one contact to another is much less sure: in those spectra it was 0.23 eV off, no better than predicting no change (0.20), and in devices, mostly of thicker flakes that were calculated as one sheet, it was 0.34 eV off against 0.42, a gain that rests on one laboratory's series, with only 5 of 14 large calculated changes measured at half their size or more. One more measured contact gave no result, as its relaxation didn't settle. A later comparison, with one spectrum each of MoSSe, WSSe, PtTe₂, phosphorene, arsenene and PbI₂ (such as that of Sakano et al.), was worse: their hole barriers were 0.38 eV off (0.73 for phosphorene), and a change of channel 0.41 eV, against 0.73 for predicting none. Beyond those, only the dichalcogenides of Mo and W, PtSe₂, InSe and GaSe were compared. The other properties, the metallic compounds and most of the other contacts weren't.", "properties": {"electron barrier": {"bar": "missed, with an error of 0.23 eV in a change of contact in spectra, against 0.20 for predicting no change, though it met the bar in devices and, over all the spectra, for a change of channel", "least_change_taken_as_resolved": "0.45 eV"}, "hole barrier": {"bar": "missed, with an error of 0.23 eV in a change of contact in spectra, against 0.20 for predicting no change, though it met the bar in devices and, over all the spectra, for a change of channel", "least_change_taken_as_resolved": "0.45 eV"}}, "failed": {"a barrier's change between two contacts, against spectra": "an error in a change of 0.23 eV, against a bar of 0.40 and 0.20 for predicting no change, though it beat that against devices"}}, "limits": "This is an ideal, clean and static contact to an undoped sheet, unlike a metal that is evaporated straight onto one. The free sheet's edges are moved rigidly, which leaves out the contact's screening of the gap and the mixing of their states. Barriers read from transistors can be far lower. Only pure Fe, Co and Ni have spin, and no charge density wave is looked for. The sheet can shift one thin slab's work function by up to about 0.3 eV.", "notes": ["its edges are moved with the potential at its middle, so once carriers enter a band that lies on one side, the barriers can be off by about 0.3 eV"], "caution": "Some of these results are doubtful; see the notes after them.", "definitions": "The electron barrier is the sheet's conduction edge less the Fermi level, and the hole barrier the Fermi level less its valence edge. The spacing is between the two facing planes of atoms. The work of separation parts the two without letting either relax.", "free_sheet": {"structure": "Janus 2H", "lattice_A": [3.237, 3.237], "ionisation_energy_eV": 6.376, "electron_affinity_eV": 4.429}, "values": {"electron_barrier_eV": 0.446, "hole_barrier_eV": 1.501, "work_function_of_slab_underside_eV": 4.677, "vacuum_level_change_on_adding_sheet_eV": -0.519, "rigid_work_of_separation_J_per_m2": 1.127, "spacing_between_outer_planes_A": 2.232}, "cells": [{"contact_thickness": "5 planes", "contact_strains": [0.008, -0.024], "area_A2": 99.8, "weight": 0.5, "values": {"electron_barrier_eV": 0.454, "hole_barrier_eV": 1.493, "work_function_of_slab_underside_eV": 4.647, "vacuum_level_change_on_adding_sheet_eV": -0.473, "rigid_work_of_separation_J_per_m2": 1.147, "spacing_between_outer_planes_A": 2.231}, "largest_force_eV_per_A": 0.027, "structure_from_learned_potential": {"cell_A": [[0.0, 5.606, 0.0], [-17.802, -2.803, 0.0], [0.0, 0.0, 26.662]], "symbols": ["Mo", "S", "Se", "Mo", "S", "Se", "Mo", "S", "Se", "Mo", "S", "Se", "Mo", "S", "Se", "Mo", "S", "Se", "Mo", "S", "Se", "Mo", "S", "Se", "Mo", "S", "Se", "Mo", "S", "Se", "Mo", "S", "Se", "Cu", "Cu", "Cu", "Cu", "Cu", "Cu", "Cu", "Cu", "Cu", "Cu", "Cu", "Cu", "Cu", "Cu", "Cu", "Cu", "Cu", "Cu", "Cu", "Cu", "Cu", "Cu", "Cu", "Cu", "Cu", "Cu", "Cu", "Cu", "Cu", "Cu", "Cu", "Cu", "Cu", "Cu", "Cu", "Cu", "Cu", "Cu", "Cu", "Cu", "Cu", "Cu", "Cu", "Cu", "Cu", "Cu", "Cu", "Cu", "Cu", "Cu", "Cu", "Cu", "Cu", "Cu", "Cu", "Cu", "Cu", "Cu", "Cu", "Cu", "Cu", "Cu", "Cu", "Cu", "Cu", "Cu", "Cu", "Cu", "Cu", "Cu", "Cu", "Cu", "Cu", "Cu", "Cu", "Cu", "Cu", "Cu", "Cu", "Cu"], "positions_A": [[-23.023, 2.364, 17.88], [-23.045, 4.215, 16.322], [-22.997, 4.228, 19.568], [-19.766, 2.387, 17.85], [-19.776, 4.27, 16.296], [-19.769, 4.25, 19.532], [-21.403, 5.166, 17.86], [-21.412, 7.02, 16.304], [-21.38, 7.041, 19.536], [-16.524, 2.396, 17.917], [-16.468, 4.262, 16.36], [-16.56, 4.27, 19.59], [-18.144, 5.208, 17.867], [-18.1, 7.1, 16.312], [-18.172, 7.062, 19.559], [-13.286, 2.384, 17.959], [-13.279, 4.276, 16.417], [-13.305, 4.258, 19.639], [-14.905, 5.204, 17.948], [-14.884, 7.064, 16.404], [-14.928, 7.072, 19.628], [-10.081, 2.36, 17.965], [-10.081, 4.224, 16.425], [-10.063, 4.241, 19.642], [-11.684, 5.199, 17.968], [-11.668, 7.061, 16.377], [-11.688, 7.053, 19.662], [-6.84, 2.356, 17.91], [-6.88, 4.238, 16.359], [-6.81, 4.227, 19.592], [-8.459, 5.171, 17.948], [-8.493, 7.031, 16.406], [-8.432, 7.039, 19.63], [-2.244, 4.534, 14.174], [-1.117, 2.24, 14.173], [-0.018, -0.051, 14.174], [-4.446, 3.541, 14.167], [-3.315, 1.234, 14.172], [-6.663, 2.465, 14.162], [-5.546, 0.233, 14.179], [-10.005, 3.729, 14.192], [-8.882, 1.398, 14.18], [-7.732, -0.888, 14.189], [-12.222, 2.606, 14.188], [-11.142, 0.38, 14.194], [-14.481, 1.57, 14.18], [-13.357, -0.752, 14.189], [-16.7, 0.518, 14.162], [-15.629, -1.744, 14.187], [-1.669, 0.613, 12.395], [-0.556, 3.942, 12.395], [-17.245, -1.139, 12.395], [-3.894, -0.438, 12.395], [-2.782, 2.891, 12.395], [-6.119, 4.117, 12.395], [-5.007, 1.84, 12.395], [-9.457, -0.263, 12.395], [-8.344, 3.066, 12.395], [-7.232, 0.788, 12.395], [-11.682, -1.314, 12.395], [-10.57, 2.015, 12.395], [-13.908, 3.241, 12.395], [-12.795, 0.964, 12.395], [-16.133, 2.19, 12.395], [-15.02, -0.088, 12.395], [-1.113, 2.278, 10.58], [-17.802, -2.803, 10.58], [-16.689, 0.526, 10.58], [-3.338, 1.226, 10.58], [-2.225, 4.555, 10.58], [-5.563, 0.175, 10.58], [-4.45, 3.504, 10.58], [-8.901, 1.402, 10.58], [-7.788, -0.876, 10.58], [-6.676, 2.453, 10.58], [-11.126, 0.35, 10.58], [-10.013, 3.679, 10.58], [-13.351, -0.701, 10.58], [-12.239, 2.628, 10.58], [-15.576, -1.752, 10.58], [-14.464, 1.577, 10.58], [-0.556, 3.942, 8.757], [-17.245, -1.139, 8.757], [-16.133, 2.19, 8.757], [-2.782, 2.891, 8.757], [-1.669, 0.613, 8.757], [-5.007, 1.84, 8.757], [-3.894, -0.438, 8.757], [-8.344, 3.066, 8.757], [-7.232, 0.788, 8.757], [-6.119, 4.117, 8.757], [-10.57, 2.015, 8.757], [-9.457, -0.263, 8.757], [-12.795, 0.964, 8.757], [-11.682, -1.314, 8.757], [-15.02, -0.088, 8.757], [-13.908, 3.241, 8.757], [0.0, 0.0, 7.0], [-16.689, 0.526, 7.0], [-15.576, -1.752, 7.0], [-2.225, 4.555, 7.0], [-1.113, 2.278, 7.0], [-4.45, 3.504, 7.0], [-3.338, 1.226, 7.0], [-7.788, -0.876, 7.0], [-6.676, 2.453, 7.0], [-5.563, 0.175, 7.0], [-10.013, 3.679, 7.0], [-8.901, 1.402, 7.0], [-12.239, 2.628, 7.0], [-11.126, 0.35, 7.0], [-14.464, 1.577, 7.0], [-13.351, -0.701, 7.0]]}, "structure_after_dft": {"cell_A": [[0.0, 5.606, 0.0], [-17.802, -2.803, 0.0], [0.0, 0.0, 26.662]], "symbols": ["Mo", "S", "Se", "Mo", "S", "Se", "Mo", "S", "Se", "Mo", "S", "Se", "Mo", "S", "Se", "Mo", "S", "Se", "Mo", "S", "Se", "Mo", "S", "Se", "Mo", "S", "Se", "Mo", "S", "Se", "Mo", "S", "Se", "Cu", "Cu", "Cu", "Cu", "Cu", "Cu", "Cu", "Cu", "Cu", "Cu", "Cu", "Cu", "Cu", "Cu", "Cu", "Cu", "Cu", "Cu", "Cu", "Cu", "Cu", "Cu", "Cu", "Cu", "Cu", "Cu", "Cu", "Cu", "Cu", "Cu", "Cu", "Cu", "Cu", "Cu", "Cu", "Cu", "Cu", "Cu", "Cu", "Cu", "Cu", "Cu", "Cu", "Cu", "Cu", "Cu", "Cu", "Cu", "Cu", "Cu", "Cu", "Cu", "Cu", "Cu", "Cu", "Cu", "Cu", "Cu", "Cu", "Cu", "Cu", "Cu", "Cu", "Cu", "Cu", "Cu", "Cu", "Cu", "Cu", "Cu", "Cu", "Cu", "Cu", "Cu", "Cu", "Cu", "Cu", "Cu", "Cu", "Cu"], "positions_A": [[-23.03, 2.353, 17.896], [-23.058, 4.205, 16.333], [-22.996, 4.223, 19.587], [-19.764, 2.39, 17.865], [-19.762, 4.277, 16.313], [-19.769, 4.253, 19.555], [-21.402, 5.167, 17.875], [-21.418, 7.014, 16.316], [-21.377, 7.039, 19.558], [-16.511, 2.409, 17.96], [-16.442, 4.262, 16.395], [-16.564, 4.277, 19.649], [-18.123, 5.206, 17.894], [-18.075, 7.108, 16.331], [-18.179, 7.067, 19.589], [-13.285, 2.404, 18.01], [-13.282, 4.292, 16.465], [-13.305, 4.27, 19.71], [-14.903, 5.209, 18.002], [-14.87, 7.073, 16.455], [-14.928, 7.085, 19.688], [-10.084, 2.371, 18.019], [-10.092, 4.219, 16.467], [-10.06, 4.246, 19.712], [-11.681, 5.194, 18.018], [-11.673, 7.063, 16.447], [-11.69, 7.058, 19.721], [-6.849, 2.362, 17.931], [-6.909, 4.244, 16.387], [-6.806, 4.228, 19.632], [-8.471, 5.168, 17.988], [-8.517, 7.031, 16.448], [-8.423, 7.044, 19.675], [-2.241, 4.527, 14.151], [-1.125, 2.237, 14.162], [-0.017, -0.048, 14.148], [-4.445, 3.545, 14.146], [-3.317, 1.228, 14.138], [-6.652, 2.461, 14.138], [-5.551, 0.241, 14.162], [-10.016, 3.744, 14.198], [-8.872, 1.399, 14.187], [-7.723, -0.904, 14.179], [-12.221, 2.601, 14.16], [-11.142, 0.393, 14.17], [-14.495, 1.566, 14.193], [-13.35, -0.762, 14.197], [-16.712, 0.526, 14.128], [-15.636, -1.731, 14.182], [-1.669, 0.613, 12.38], [-0.556, 3.942, 12.38], [-17.245, -1.139, 12.38], [-3.894, -0.438, 12.38], [-2.782, 2.891, 12.38], [-6.119, 4.117, 12.38], [-5.007, 1.84, 12.38], [-9.457, -0.263, 12.38], [-8.344, 3.066, 12.38], [-7.232, 0.788, 12.38], [-11.682, -1.314, 12.38], [-10.57, 2.015, 12.38], [-13.908, 3.241, 12.38], [-12.795, 0.964, 12.38], [-16.133, 2.19, 12.38], [-15.02, -0.088, 12.38], [-1.113, 2.278, 10.561], [-17.802, -2.803, 10.561], [-16.689, 0.526, 10.561], [-3.338, 1.226, 10.561], [-2.225, 4.555, 10.561], [-5.563, 0.175, 10.561], [-4.45, 3.504, 10.561], [-8.901, 1.402, 10.561], [-7.788, -0.876, 10.561], [-6.676, 2.453, 10.561], [-11.126, 0.35, 10.561], [-10.013, 3.679, 10.561], [-13.351, -0.701, 10.561], [-12.239, 2.628, 10.561], [-15.576, -1.752, 10.561], [-14.464, 1.577, 10.561], [-0.556, 3.942, 8.748], [-17.245, -1.139, 8.748], [-16.133, 2.19, 8.748], [-2.782, 2.891, 8.748], [-1.669, 0.613, 8.748], [-5.007, 1.84, 8.748], [-3.894, -0.438, 8.748], [-8.344, 3.066, 8.748], [-7.232, 0.788, 8.748], [-6.119, 4.117, 8.748], [-10.57, 2.015, 8.748], [-9.457, -0.263, 8.748], [-12.795, 0.964, 8.748], [-11.682, -1.314, 8.748], [-15.02, -0.088, 8.748], [-13.908, 3.241, 8.748], [0.0, 0.0, 6.995], [-16.689, 0.526, 6.995], [-15.576, -1.752, 6.995], [-2.225, 4.555, 6.995], [-1.113, 2.278, 6.995], [-4.45, 3.504, 6.995], [-3.338, 1.226, 6.995], [-7.788, -0.876, 6.995], [-6.676, 2.453, 6.995], [-5.563, 0.175, 6.995], [-10.013, 3.679, 6.995], [-8.901, 1.402, 6.995], [-12.239, 2.628, 6.995], [-11.126, 0.35, 6.995], [-14.464, 1.577, 6.995], [-13.351, -0.701, 6.995]]}}, {"contact_thickness": "6 planes", "contact_strains": [0.008, -0.024], "area_A2": 99.8, "weight": 0.5, "values": {"electron_barrier_eV": 0.439, "hole_barrier_eV": 1.509, "work_function_of_slab_underside_eV": 4.707, "vacuum_level_change_on_adding_sheet_eV": -0.564, "rigid_work_of_separation_J_per_m2": 1.108, "spacing_between_outer_planes_A": 2.232}, "largest_force_eV_per_A": 0.027, "structure_from_learned_potential": {"cell_A": [[0.0, 5.606, 0.0], [-17.802, -2.803, 0.0], [0.0, 0.0, 28.479]], "symbols": ["Mo", "S", "Se", "Mo", "S", "Se", "Mo", "S", "Se", "Mo", "S", "Se", "Mo", "S", "Se", "Mo", "S", "Se", "Mo", "S", "Se", "Mo", "S", "Se", "Mo", "S", "Se", "Mo", "S", "Se", "Mo", "S", "Se", "Cu", "Cu", "Cu", "Cu", "Cu", "Cu", "Cu", "Cu", "Cu", "Cu", "Cu", "Cu", "Cu", "Cu", "Cu", "Cu", "Cu", "Cu", "Cu", "Cu", "Cu", "Cu", "Cu", "Cu", "Cu", "Cu", "Cu", "Cu", "Cu", "Cu", "Cu", "Cu", "Cu", "Cu", "Cu", "Cu", "Cu", "Cu", "Cu", "Cu", "Cu", "Cu", "Cu", "Cu", "Cu", "Cu", "Cu", "Cu", "Cu", "Cu", "Cu", "Cu", "Cu", "Cu", "Cu", "Cu", "Cu", "Cu", "Cu", "Cu", "Cu", "Cu", "Cu", "Cu", "Cu", "Cu", "Cu", "Cu", "Cu", "Cu", "Cu", "Cu", "Cu", "Cu", "Cu", "Cu", "Cu", "Cu", "Cu", "Cu", "Cu", "Cu", "Cu", "Cu", "Cu", "Cu", "Cu", "Cu", "Cu", "Cu", "Cu", "Cu", "Cu", "Cu", "Cu", "Cu"], "positions_A": [[-23.024, 2.364, 19.698], [-23.047, 4.214, 18.14], [-22.998, 4.226, 21.386], [-19.767, 2.387, 19.667], [-19.777, 4.269, 18.113], [-19.77, 4.249, 21.349], [-21.404, 5.164, 19.677], [-21.414, 7.019, 18.122], [-21.381, 7.04, 21.353], [-16.525, 2.395, 19.734], [-16.469, 4.261, 18.178], [-16.56, 4.27, 21.407], [-18.146, 5.208, 19.685], [-18.101, 7.1, 18.129], [-18.173, 7.062, 21.377], [-13.287, 2.383, 19.776], [-13.28, 4.275, 18.234], [-13.305, 4.257, 21.456], [-14.907, 5.204, 19.766], [-14.885, 7.064, 18.221], [-14.929, 7.071, 21.445], [-10.083, 2.358, 19.782], [-10.082, 4.223, 18.242], [-10.065, 4.24, 21.458], [-11.685, 5.199, 19.784], [-11.669, 7.06, 18.193], [-11.689, 7.052, 21.479], [-6.841, 2.354, 19.728], [-6.882, 4.236, 18.177], [-6.812, 4.226, 21.41], [-8.461, 5.17, 19.765], [-8.494, 7.03, 18.223], [-8.434, 7.038, 21.447], [-2.245, 4.533, 15.99], [-1.117, 2.239, 15.989], [-0.019, -0.053, 15.99], [-4.448, 3.543, 15.983], [-3.315, 1.234, 15.987], [-6.663, 2.466, 15.977], [-5.546, 0.236, 15.995], [-10.005, 3.73, 16.008], [-8.883, 1.398, 15.995], [-7.731, -0.888, 16.006], [-12.222, 2.606, 16.003], [-11.144, 0.381, 16.009], [-14.482, 1.57, 15.996], [-13.359, -0.752, 16.006], [-16.701, 0.518, 15.977], [-15.631, -1.743, 16.003], [-1.669, 0.613, 14.209], [-0.556, 3.942, 14.209], [-17.245, -1.139, 14.209], [-3.894, -0.438, 14.209], [-2.782, 2.891, 14.209], [-6.119, 4.117, 14.209], [-5.007, 1.84, 14.209], [-9.457, -0.263, 14.209], [-8.344, 3.066, 14.209], [-7.232, 0.788, 14.209], [-11.682, -1.314, 14.209], [-10.57, 2.015, 14.209], [-13.908, 3.241, 14.209], [-12.795, 0.964, 14.209], [-16.133, 2.19, 14.209], [-15.02, -0.088, 14.209], [-1.113, 2.278, 12.394], [-17.802, -2.803, 12.394], [-16.689, 0.526, 12.394], [-3.338, 1.226, 12.394], [-2.225, 4.555, 12.394], [-5.563, 0.175, 12.394], [-4.45, 3.504, 12.394], [-8.901, 1.402, 12.394], [-7.788, -0.876, 12.394], [-6.676, 2.453, 12.394], [-11.126, 0.35, 12.394], [-10.013, 3.679, 12.394], [-13.351, -0.701, 12.394], [-12.239, 2.628, 12.394], [-15.576, -1.752, 12.394], [-14.464, 1.577, 12.394], [-0.556, 3.942, 10.581], [-17.245, -1.139, 10.581], [-16.133, 2.19, 10.581], [-2.782, 2.891, 10.581], [-1.669, 0.613, 10.581], [-5.007, 1.84, 10.581], [-3.894, -0.438, 10.581], [-8.344, 3.066, 10.581], [-7.232, 0.788, 10.581], [-6.119, 4.117, 10.581], [-10.57, 2.015, 10.581], [-9.457, -0.263, 10.581], [-12.795, 0.964, 10.581], [-11.682, -1.314, 10.581], [-15.02, -0.088, 10.581], [-13.908, 3.241, 10.581], [0.0, 0.0, 8.759], [-16.689, 0.526, 8.759], [-15.576, -1.752, 8.759], [-2.225, 4.555, 8.759], [-1.113, 2.278, 8.759], [-4.45, 3.504, 8.759], [-3.338, 1.226, 8.759], [-7.788, -0.876, 8.759], [-6.676, 2.453, 8.759], [-5.563, 0.175, 8.759], [-10.013, 3.679, 8.759], [-8.901, 1.402, 8.759], [-12.239, 2.628, 8.759], [-11.126, 0.35, 8.759], [-14.464, 1.577, 8.759], [-13.351, -0.701, 8.759], [-17.245, -1.139, 7.0], [-16.133, 2.19, 7.0], [-15.02, -0.088, 7.0], [-1.669, 0.613, 7.0], [-0.556, 3.942, 7.0], [-3.894, -0.438, 7.0], [-2.782, 2.891, 7.0], [-7.232, 0.788, 7.0], [-6.119, 4.117, 7.0], [-5.007, 1.84, 7.0], [-9.457, -0.263, 7.0], [-8.344, 3.066, 7.0], [-11.682, -1.314, 7.0], [-10.57, 2.015, 7.0], [-13.908, 3.241, 7.0], [-12.795, 0.964, 7.0]]}, "structure_after_dft": {"cell_A": [[0.0, 5.606, 0.0], [-17.802, -2.803, 0.0], [0.0, 0.0, 28.479]], "symbols": ["Mo", "S", "Se", "Mo", "S", "Se", "Mo", "S", "Se", "Mo", "S", "Se", "Mo", "S", "Se", "Mo", "S", "Se", "Mo", "S", "Se", "Mo", "S", "Se", "Mo", "S", "Se", "Mo", "S", "Se", "Mo", "S", "Se", "Cu", "Cu", "Cu", "Cu", "Cu", "Cu", "Cu", "Cu", "Cu", "Cu", "Cu", "Cu", "Cu", "Cu", "Cu", "Cu", "Cu", "Cu", "Cu", "Cu", "Cu", "Cu", "Cu", "Cu", "Cu", "Cu", "Cu", "Cu", "Cu", "Cu", "Cu", "Cu", "Cu", "Cu", "Cu", "Cu", "Cu", "Cu", "Cu", "Cu", "Cu", "Cu", "Cu", "Cu", "Cu", "Cu", "Cu", "Cu", "Cu", "Cu", "Cu", "Cu", "Cu", "Cu", "Cu", "Cu", "Cu", "Cu", "Cu", "Cu", "Cu", "Cu", "Cu", "Cu", "Cu", "Cu", "Cu", "Cu", "Cu", "Cu", "Cu", "Cu", "Cu", "Cu", "Cu", "Cu", "Cu", "Cu", "Cu", "Cu", "Cu", "Cu", "Cu", "Cu", "Cu", "Cu", "Cu", "Cu", "Cu", "Cu", "Cu", "Cu", "Cu", "Cu", "Cu", "Cu"], "positions_A": [[-23.031, 2.35, 19.71], [-23.06, 4.203, 18.147], [-22.997, 4.221, 21.4], [-19.765, 2.389, 19.68], [-19.764, 4.276, 18.125], [-19.771, 4.252, 21.367], [-21.402, 5.165, 19.688], [-21.419, 7.012, 18.128], [-21.378, 7.037, 21.37], [-16.512, 2.408, 19.775], [-16.442, 4.262, 18.21], [-16.566, 4.276, 21.462], [-18.125, 5.204, 19.708], [-18.077, 7.108, 18.146], [-18.18, 7.065, 21.402], [-13.285, 2.405, 19.827], [-13.283, 4.293, 18.28], [-13.306, 4.269, 21.526], [-14.902, 5.21, 19.818], [-14.871, 7.073, 18.27], [-14.93, 7.085, 21.502], [-10.083, 2.37, 19.836], [-10.094, 4.218, 18.283], [-10.06, 4.246, 21.525], [-11.682, 5.194, 19.836], [-11.675, 7.063, 18.264], [-11.69, 7.058, 21.536], [-6.85, 2.36, 19.746], [-6.912, 4.242, 18.201], [-6.806, 4.225, 21.446], [-8.47, 5.168, 19.804], [-8.52, 7.031, 18.262], [-8.423, 7.043, 21.489], [-2.239, 4.527, 15.964], [-1.122, 2.238, 15.977], [-0.015, -0.048, 15.962], [-4.446, 3.546, 15.961], [-3.316, 1.228, 15.951], [-6.654, 2.461, 15.95], [-5.552, 0.242, 15.977], [-10.02, 3.744, 16.013], [-8.876, 1.399, 16.001], [-7.727, -0.904, 15.992], [-12.222, 2.601, 15.973], [-11.144, 0.394, 15.984], [-14.492, 1.565, 16.008], [-13.349, -0.763, 16.012], [-16.71, 0.525, 15.94], [-15.633, -1.732, 15.995], [-1.669, 0.613, 14.193], [-0.556, 3.942, 14.193], [-17.245, -1.139, 14.193], [-3.894, -0.438, 14.193], [-2.782, 2.891, 14.193], [-6.119, 4.117, 14.193], [-5.007, 1.84, 14.193], [-9.457, -0.263, 14.193], [-8.344, 3.066, 14.193], [-7.232, 0.788, 14.193], [-11.682, -1.314, 14.193], [-10.57, 2.015, 14.193], [-13.908, 3.241, 14.193], [-12.795, 0.964, 14.193], [-16.133, 2.19, 14.193], [-15.02, -0.088, 14.193], [-1.113, 2.278, 12.377], [-17.802, -2.803, 12.377], [-16.689, 0.526, 12.377], [-3.338, 1.226, 12.377], [-2.225, 4.555, 12.377], [-5.563, 0.175, 12.377], [-4.45, 3.504, 12.377], [-8.901, 1.402, 12.377], [-7.788, -0.876, 12.377], [-6.676, 2.453, 12.377], [-11.126, 0.35, 12.377], [-10.013, 3.679, 12.377], [-13.351, -0.701, 12.377], [-12.239, 2.628, 12.377], [-15.576, -1.752, 12.377], [-14.464, 1.577, 12.377], [-0.556, 3.942, 10.569], [-17.245, -1.139, 10.569], [-16.133, 2.19, 10.569], [-2.782, 2.891, 10.569], [-1.669, 0.613, 10.569], [-5.007, 1.84, 10.569], [-3.894, -0.438, 10.569], [-8.344, 3.066, 10.569], [-7.232, 0.788, 10.569], [-6.119, 4.117, 10.569], [-10.57, 2.015, 10.569], [-9.457, -0.263, 10.569], [-12.795, 0.964, 10.569], [-11.682, -1.314, 10.569], [-15.02, -0.088, 10.569], [-13.908, 3.241, 10.569], [0.0, 0.0, 8.76], [-16.689, 0.526, 8.76], [-15.576, -1.752, 8.76], [-2.225, 4.555, 8.76], [-1.113, 2.278, 8.76], [-4.45, 3.504, 8.76], [-3.338, 1.226, 8.76], [-7.788, -0.876, 8.76], [-6.676, 2.453, 8.76], [-5.563, 0.175, 8.76], [-10.013, 3.679, 8.76], [-8.901, 1.402, 8.76], [-12.239, 2.628, 8.76], [-11.126, 0.35, 8.76], [-14.464, 1.577, 8.76], [-13.351, -0.701, 8.76], [-17.245, -1.139, 7.004], [-16.133, 2.19, 7.004], [-15.02, -0.088, 7.004], [-1.669, 0.613, 7.004], [-0.556, 3.942, 7.004], [-3.894, -0.438, 7.004], [-2.782, 2.891, 7.004], [-7.232, 0.788, 7.004], [-6.119, 4.117, 7.004], [-5.007, 1.84, 7.004], [-9.457, -0.263, 7.004], [-8.344, 3.066, 7.004], [-11.682, -1.314, 7.004], [-10.57, 2.015, 7.004], [-13.908, 3.241, 7.004], [-12.795, 0.964, 7.004]]}}], "notes_on_the_results": {"notes": ["the sheet is polar, so its ionisation energy and affinity are those of the side that faces the contact; on the free sheet's far side the vacuum level differs from that side's by −0.74 eV, in r²SCAN", "the sheet is chemically bound, by over 1 J/m², so mixed states may lie in its gap, and the barriers only say where the free sheet's edges would lie"]}, "run_times": ["starting structure from the learned potential PET-MAD, 2 runs (113 to 129 atoms): 88 to 91 s each on 16 vCPUs (AMD EPYC, Intel Xeon).", "r²SCAN+rVV10 relaxation in our DFT code, 2 runs (113 to 129 atoms): 981 to 1,298 s each on 60 vCPUs (AMD EPYC).", "r²SCAN+rVV10 single point in our DFT code, 2 runs (113 to 129 atoms): 206 to 285 s each on 60 vCPUs (AMD EPYC).", "r²SCAN+rVV10 single points on the whole and its two parts in our DFT code, 2 runs (113 to 129 atoms): 185 to 280 s each on 60 vCPUs (AMD EPYC)."]}